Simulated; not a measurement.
{"material": "amorphous Al₀.₆Ga₀.₄O₀.₉₁N₀.₃₉ on GaN", "family": "amorphous insulators on GaN and silicon carbide", "design": {"channel": "GaN", "host": "Al", "guest": "Ga", "share": 0.4, "nitrogen": 0.3}, "what": "one periodic stack of amorphous Al₀.₆Ga₀.₄O₀.₉₁N₀.₃₉ and GaN(0001), with two interfaces", "formula": "Al36Ga144H18N146O60", "method": "Quenched from the melt with the learned potential PET-MAD, and partly relaxed in r²SCAN with the channel's inner planes held. The barriers use this stack's line-up, HSE06 edges for the channel, and dielectric-dependent PBE0 edges for the vibrating glass. The channel is two mirrored halves, whose backs are capped with hydrogen and face each other across a gap.", "check_against_measurements": {"summary": "Barriers for holes were compared with 18 photoemission values from three groups, mostly of simple oxides on GaN. A change of insulator within one group's values was 0.63 eV off, against 1.03 eV for predicting no change, but among the metal oxides alone it was hardly better than predicting no change. Barriers for electrons failed the same check (1.6 eV off, no better than no change), and oxynitrides, the interface's own dipole and the other properties are unchecked.", "properties": {"barrier for holes": {"bar": "missed, with an error in a change of 0.63 eV, where 0.5 was allowed and predicting no change gives 1.03", "least_change_taken_as_resolved": "0.65 eV"}}, "failed": {"barrier for electrons": "an error in a change of 1.63 eV, against a bar of 0.50 and 1.60 for predicting no change"}}, "known_limit": "Against 12 measured cases on GaN and SiC, ten of this method's conduction edges were within about 0.8 eV, as often high as low. MgO's was about 3 eV too low, and that of an oxide of Al and Ti 1.5 eV too high. So a change in the barrier for electrons between insulators was no better than predicting none.", "caveats": ["By our own rule, a cell is partly crystallised if its cations' strongest Bragg peak is over half a perfect crystal's. Glassy ones have 0.15 to 0.4 of it, and some lie between.", "The hybrid's gaps of these glasses can miss those of real films by about 2 eV either way. Silica's is 9.9 eV against a measured 8.9 (Afanas'ev and Stesmans, 2000), and MgO's barriers on GaN are 2.3 eV for holes and 0.1 for electrons, against a measured 1.2 and 2.8 (Supardan and colleagues, 2019)."], "against_photoemission": "This very pair wasn't compared. In the check's Al₂O₃ on GaN, the insulator's conduction edge over the channel's valence edge is 0.13 eV above the median of 3 series of measurements (whose values span 0.8 eV), and the barrier for holes is within 0.1 eV of the median of 2 series of measurements (whose values span 0.8 eV). In the check's Al₀.₆₄Ti₀.₃₆O₁.₆₈ on GaN, the insulator's conduction edge over the channel's valence edge is 1.55 eV above one group's measured value, and the barrier for holes is 0.66 eV above one group's measured value. Nitrogen moves the valence edge, and this design may miss by another amount.", "quench_ps": 13.8, "partly_crystallised": false, "strongest_bragg_peak_of_the_cations": 0.246, "barriers_ev": {"electrons": 0.321, "holes": 0.885}, "r2scan_gap_at_one_k_point_ev": 1.877, "largest_force_left_ev_angstrom": 0.055, "structure_from_learned_potential": {"lattice_angstrom": [[9.567, 5.524, 0.0], [-9.567, 5.524, 0.0], [0.0, 0.0, 47.805]], "sites_fractional": [["Ga", 0.9953, 0.4967, 0.5868], ["Ga", 0.169, 0.8326, 0.5874], ["Ga", 0.003, 0.0057, 0.5845], ["Ga", 0.1638, 0.3318, 0.5867], ["Ga", 0.3284, 0.6591, 0.5847], ["Ga", 0.3359, 0.1665, 0.588], ["Ga", 0.5014, 0.5024, 0.5884], ["Ga", 0.6683, 0.8321, 0.5857], ["Ga", 0.4934, 0.9927, 0.5871], ["Ga", 0.6644, 0.3362, 0.5877], ["Ga", 0.8392, 0.6729, 0.589], ["Ga", 0.8302, 0.1644, 0.5879], ["N", 0.1627, 0.6627, 0.5732], ["N", 0.3322, 0.9976, 0.5735], ["N", 0.1715, 0.17, 0.5734], ["N", 0.3319, 0.495, 0.5731], ["N", 0.4982, 0.8276, 0.5732], ["N", 0.4999, 0.3349, 0.5739], ["N", 0.6718, 0.6683, 0.5734], ["N", 0.8323, 0.0014, 0.5724], ["N", 0.6611, 0.1651, 0.575], ["N", 0.8329, 0.5032, 0.574], ["N", 0.0043, 0.8365, 0.5739], ["N", 0.9958, 0.3312, 0.5733], ["Ga", 0.1657, 0.666, 0.5324], ["Ga", 0.3332, 0.9997, 0.5328], ["Ga", 0.1682, 0.1677, 0.5326], ["Ga", 0.3336, 0.4988, 0.5325], ["Ga", 0.5002, 0.8328, 0.5324], ["Ga", 0.5001, 0.3337, 0.5332], ["Ga", 0.6676, 0.6666, 0.5329], ["Ga", 0.8329, 0.0005, 0.5322], ["Ga", 0.666, 0.1668, 0.5334], ["Ga", 0.8331, 0.5007, 0.533], ["Ga", 0.0002, 0.8329, 0.5329], ["Ga", 0.9993, 0.3329, 0.5327], ["N", 0.0, 0.5, 0.5192], ["N", 0.1667, 0.8333, 0.5192], ["N", 0.0, 0.0, 0.5192], ["N", 0.1667, 0.3333, 0.5192], ["N", 0.3333, 0.6667, 0.5192], ["N", 0.3333, 0.1667, 0.5192], ["N", 0.5, 0.5, 0.5192], ["N", 0.6667, 0.8333, 0.5192], ["N", 0.5, 0.0, 0.5192], ["N", 0.6667, 0.3333, 0.5192], ["N", 0.8333, 0.6667, 0.5192], ["N", 0.8333, 0.1667, 0.5192], ["Ga", 0.0, 0.5, 0.4783], ["Ga", 0.1667, 0.8333, 0.4783], ["Ga", 0.0, 0.0, 0.4783], ["Ga", 0.1667, 0.3333, 0.4783], ["Ga", 0.3333, 0.6667, 0.4783], ["Ga", 0.3333, 0.1667, 0.4783], ["Ga", 0.5, 0.5, 0.4783], ["Ga", 0.6667, 0.8333, 0.4783], ["Ga", 0.5, 0.0, 0.4783], ["Ga", 0.6667, 0.3333, 0.4783], ["Ga", 0.8333, 0.6667, 0.4783], ["Ga", 0.8333, 0.1667, 0.4783], ["N", 0.1667, 0.6667, 0.4649], ["N", 0.3333, 1.0, 0.4649], ["N", 0.1667, 0.1667, 0.4649], ["N", 0.3333, 0.5, 0.4649], ["N", 0.5, 0.8333, 0.4649], ["N", 0.5, 0.3333, 0.4649], ["N", 0.6667, 0.6667, 0.4649], ["N", 0.8333, 1.0, 0.4649], ["N", 0.6667, 0.1667, 0.4649], ["N", 0.8333, 0.5, 0.4649], ["N", 0.0, 0.8333, 0.4649], ["N", 1.0, 0.3333, 0.4649], ["Ga", 0.1667, 0.6667, 0.4239], ["Ga", 0.3333, 1.0, 0.4239], ["Ga", 0.1667, 0.1667, 0.4239], ["Ga", 0.3333, 0.5, 0.4239], ["Ga", 0.5, 0.8333, 0.4239], ["Ga", 0.5, 0.3333, 0.4239], ["Ga", 0.6667, 0.6667, 0.4239], ["Ga", 0.8333, 1.0, 0.4239], ["Ga", 0.6667, 0.1667, 0.4239], ["Ga", 0.8333, 0.5, 0.4239], ["Ga", 0.0, 0.8333, 0.4239], ["Ga", 1.0, 0.3333, 0.4239], ["N", 0.0, 0.5, 0.4105], ["N", 0.1667, 0.8333, 0.4105], ["N", 0.0, 0.0, 0.4105], ["N", 0.1667, 0.3333, 0.4105], ["N", 0.3333, 0.6667, 0.4105], ["N", 0.3333, 0.1667, 0.4105], ["N", 0.5, 0.5, 0.4105], ["N", 0.6667, 0.8333, 0.4105], ["N", 0.5, 0.0, 0.4105], ["N", 0.6667, 0.3333, 0.4105], ["N", 0.8333, 0.6667, 0.4105], ["N", 0.8333, 0.1667, 0.4105], ["Ga", 0.0, 0.5, 0.3696], ["Ga", 0.1667, 0.8333, 0.3696], ["Ga", 0.0, 0.0, 0.3696], ["Ga", 0.1667, 0.3333, 0.3696], ["Ga", 0.3333, 0.6667, 0.3696], ["Ga", 0.3333, 0.1667, 0.3696], ["Ga", 0.5, 0.5, 0.3696], ["Ga", 0.6667, 0.8333, 0.3696], ["Ga", 0.5, 0.0, 0.3696], ["Ga", 0.6667, 0.3333, 0.3696], ["Ga", 0.8333, 0.6667, 0.3696], ["Ga", 0.8333, 0.1667, 0.3696], ["N", 0.1667, 0.6667, 0.3562], ["N", 0.3333, 1.0, 0.3562], ["N", 0.1667, 0.1667, 0.3562], ["N", 0.3333, 0.5, 0.3562], ["N", 0.5, 0.8333, 0.3562], ["N", 0.5, 0.3333, 0.3562], ["N", 0.6667, 0.6667, 0.3562], ["N", 0.8333, 1.0, 0.3562], ["N", 0.6667, 0.1667, 0.3562], ["N", 0.8333, 0.5, 0.3562], ["N", 0.0, 0.8333, 0.3562], ["N", 1.0, 0.3333, 0.3562], ["H", 0.3333, 1.0, 0.3349], ["H", 0.1667, 0.1667, 0.3349], ["H", 0.3333, 0.5, 0.3349], ["H", 0.5, 0.8333, 0.3349], ["H", 0.6667, 0.6667, 0.3349], ["H", 0.6667, 0.1667, 0.3349], ["H", 0.8333, 0.5, 0.3349], ["H", 0.0, 0.8333, 0.3349], ["H", 1.0, 0.3333, 0.3349], ["Ga", 0.0052, 0.506, 0.9989], ["Ga", 0.1708, 0.8295, 0.9973], ["Ga", 0.0045, 0.0012, 0.0004], ["Ga", 0.1734, 0.3434, 0.9999], ["Ga", 0.3433, 0.6745, 0.0008], ["Ga", 0.3289, 0.1614, 0.0026], ["Ga", 0.5013, 0.4959, 0.9992], ["Ga", 0.6717, 0.8356, 0.0026], ["Ga", 0.5092, 0.0101, 0.9988], ["Ga", 0.6682, 0.34, 0.9978], ["Ga", 0.8358, 0.6714, 0.0032], ["Ga", 0.8388, 0.1726, 0.9993], ["N", 0.1733, 0.6679, 0.0132], ["N", 0.3377, 0.9984, 0.0128], ["N", 0.1654, 0.1716, 0.0141], ["N", 0.3404, 0.5066, 0.0139], ["N", 0.5073, 0.8431, 0.0135], ["N", 0.4998, 0.3293, 0.0136], ["N", 0.6645, 0.6649, 0.0143], ["N", 0.8387, 0.0056, 0.0132], ["N", 0.673, 0.1756, 0.0125], ["N", 0.8358, 0.5026, 0.0133], ["N", 0.0065, 0.836, 0.0141], ["N", 0.0042, 0.3384, 0.0131], ["Ga", 0.1672, 0.6669, 0.0539], ["Ga", 0.3338, 0.9988, 0.0539], ["Ga", 0.166, 0.1676, 0.0547], ["Ga", 0.3343, 0.5007, 0.0543], ["Ga", 0.5005, 0.8349, 0.0545], ["Ga", 0.5008, 0.3332, 0.0542], ["Ga", 0.6656, 0.6656, 0.0549], ["Ga", 0.8349, 0.0017, 0.0543], ["Ga", 0.6674, 0.1682, 0.0536], ["Ga", 0.8336, 0.4992, 0.0541], ["Ga", 0.0019, 0.8341, 0.0545], ["Ga", 0.0008, 0.3343, 0.0539], ["N", 0.0, 0.5, 0.0677], ["N", 0.1667, 0.8333, 0.0677], ["N", 0.0, 0.0, 0.0677], ["N", 0.1667, 0.3333, 0.0677], ["N", 0.3333, 0.6667, 0.0677], ["N", 0.3333, 0.1667, 0.0677], ["N", 0.5, 0.5, 0.0677], ["N", 0.6667, 0.8333, 0.0677], ["N", 0.5, 0.0, 0.0677], ["N", 0.6667, 0.3333, 0.0677], ["N", 0.8333, 0.6667, 0.0677], ["N", 0.8333, 0.1667, 0.0677], ["Ga", 0.0, 0.5, 0.1087], ["Ga", 0.1667, 0.8333, 0.1087], ["Ga", 0.0, 0.0, 0.1087], ["Ga", 0.1667, 0.3333, 0.1087], ["Ga", 0.3333, 0.6667, 0.1087], ["Ga", 0.3333, 0.1667, 0.1087], ["Ga", 0.5, 0.5, 0.1087], ["Ga", 0.6667, 0.8333, 0.1087], ["Ga", 0.5, 0.0, 0.1087], ["Ga", 0.6667, 0.3333, 0.1087], ["Ga", 0.8333, 0.6667, 0.1087], ["Ga", 0.8333, 0.1667, 0.1087], ["N", 0.1667, 0.6667, 0.122], ["N", 0.3333, 1.0, 0.122], ["N", 0.1667, 0.1667, 0.122], ["N", 0.3333, 0.5, 0.122], ["N", 0.5, 0.8333, 0.122], ["N", 0.5, 0.3333, 0.122], ["N", 0.6667, 0.6667, 0.122], ["N", 0.8333, 1.0, 0.122], ["N", 0.6667, 0.1667, 0.122], ["N", 0.8333, 0.5, 0.122], ["N", 0.0, 0.8333, 0.122], ["N", 1.0, 0.3333, 0.122], ["Ga", 0.1667, 0.6667, 0.163], ["Ga", 0.3333, 1.0, 0.163], ["Ga", 0.1667, 0.1667, 0.163], ["Ga", 0.3333, 0.5, 0.163], ["Ga", 0.5, 0.8333, 0.163], ["Ga", 0.5, 0.3333, 0.163], ["Ga", 0.6667, 0.6667, 0.163], ["Ga", 0.8333, 1.0, 0.163], ["Ga", 0.6667, 0.1667, 0.163], ["Ga", 0.8333, 0.5, 0.163], ["Ga", 0.0, 0.8333, 0.163], ["Ga", 1.0, 0.3333, 0.163], ["N", 0.0, 0.5, 0.1764], ["N", 0.1667, 0.8333, 0.1764], ["N", 0.0, 0.0, 0.1764], ["N", 0.1667, 0.3333, 0.1764], ["N", 0.3333, 0.6667, 0.1764], ["N", 0.3333, 0.1667, 0.1764], ["N", 0.5, 0.5, 0.1764], ["N", 0.6667, 0.8333, 0.1764], ["N", 0.5, 0.0, 0.1764], ["N", 0.6667, 0.3333, 0.1764], ["N", 0.8333, 0.6667, 0.1764], ["N", 0.8333, 0.1667, 0.1764], ["Ga", 0.0, 0.5, 0.2173], ["Ga", 0.1667, 0.8333, 0.2173], ["Ga", 0.0, 0.0, 0.2173], ["Ga", 0.1667, 0.3333, 0.2173], ["Ga", 0.3333, 0.6667, 0.2173], ["Ga", 0.3333, 0.1667, 0.2173], ["Ga", 0.5, 0.5, 0.2173], ["Ga", 0.6667, 0.8333, 0.2173], ["Ga", 0.5, 0.0, 0.2173], ["Ga", 0.6667, 0.3333, 0.2173], ["Ga", 0.8333, 0.6667, 0.2173], ["Ga", 0.8333, 0.1667, 0.2173], ["N", 0.1667, 0.6667, 0.2307], ["N", 0.3333, 1.0, 0.2307], ["N", 0.1667, 0.1667, 0.2307], ["N", 0.3333, 0.5, 0.2307], ["N", 0.5, 0.8333, 0.2307], ["N", 0.5, 0.3333, 0.2307], ["N", 0.6667, 0.6667, 0.2307], ["N", 0.8333, 1.0, 0.2307], ["N", 0.6667, 0.1667, 0.2307], ["N", 0.8333, 0.5, 0.2307], ["N", 0.0, 0.8333, 0.2307], ["N", 1.0, 0.3333, 0.2307], ["H", 0.3333, 1.0, 0.252], ["H", 0.1667, 0.1667, 0.252], ["H", 0.3333, 0.5, 0.252], ["H", 0.5, 0.8333, 0.252], ["H", 0.6667, 0.6667, 0.252], ["H", 0.6667, 0.1667, 0.252], ["H", 0.8333, 0.5, 0.252], ["H", 0.0, 0.8333, 0.252], ["H", 1.0, 0.3333, 0.252], ["O", 0.6633, 0.9016, 0.8275], ["O", 0.4242, 0.1522, 0.8661], ["N", 0.2774, 0.7, 0.7215], ["Al", 0.3837, 0.1199, 0.8034], ["Al", 0.239, 0.3303, 0.6934], ["O", 0.7378, 0.4526, 0.8574], ["Ga", 0.1485, 0.5207, 0.7394], ["N", 0.5418, 0.2965, 0.8137], ["O", 0.0046, 0.3048, 0.6694], ["Ga", 0.784, 0.0159, 0.6929], ["O", 0.9777, 0.4831, 0.6273], ["O", 0.6902, 0.3739, 0.627], ["O", 0.3502, 0.3212, 0.7179], ["N", 0.8483, 0.148, 0.722], ["O", 0.7197, 0.1485, 0.8194], ["O", 0.9969, 0.7014, 0.8144], ["O", 0.4492, 0.0036, 0.8143], ["Al", 0.3629, 0.8522, 0.7493], ["Al", 0.1866, 0.6401, 0.874], ["Ga", 0.0221, 0.3585, 0.9464], ["Al", 0.0913, 0.2215, 0.8417], ["Ga", 0.1785, 0.7605, 0.6968], ["O", 0.2126, 0.862, 0.7545], ["O", 0.9552, 0.2544, 0.8518], ["O", 0.9541, 0.4529, 0.7297], ["O", 0.2723, 0.8093, 0.8603], ["Al", 0.8512, 0.8642, 0.6389], ["O", 0.7075, 0.659, 0.8119], ["Ga", 0.9142, 0.616, 0.8468], ["Al", 0.152, 0.9718, 0.9459], ["Al", 0.6221, 0.7278, 0.8327], ["Al", 0.5512, 0.3911, 0.9354], ["O", 0.8529, 0.2013, 0.96], ["Ga", 0.1361, 0.9758, 0.7576], ["N", 0.4472, 0.4762, 0.7727], ["Ga", 0.2711, 0.1369, 0.8909], ["Ga", 0.8808, 0.23, 0.888], ["Ga", 0.2586, 0.2991, 0.7787], ["Ga", 0.5009, 0.4742, 0.7326], ["Ga", 0.4614, 0.1883, 0.7419], ["Ga", 0.0236, 0.1653, 0.7357], ["O", 0.9896, 0.96, 0.9614], ["Ga", 0.4998, 0.0295, 0.6929], ["Al", 0.6384, 0.3551, 0.6907], ["Ga", 0.592, 0.4707, 0.7931], ["Al", 0.8081, 0.0787, 0.8402], ["O", 0.9547, 0.0605, 0.8256], ["Al", 0.3426, 0.1701, 0.6589], ["O", 0.4814, 0.937, 0.6249], ["O", 0.3986, 0.6999, 0.9618], ["O", 0.6314, 0.7163, 0.8699], ["O", 0.5616, 0.0234, 0.9596], ["Al", 0.3669, 0.5411, 0.9458], ["O", 0.8266, 0.835, 0.9121], ["O", 0.2374, 0.3246, 0.8193], ["Al", 0.5462, 0.8611, 0.9478], ["Al", 0.8227, 0.47, 0.8924], ["O", 0.4548, 0.7445, 0.664], ["O", 0.2044, 0.1916, 0.6702], ["O", 0.6865, 0.8408, 0.9633], ["Al", 0.3275, 0.7966, 0.6451], ["Ga", 0.0141, 0.9296, 0.6936], ["O", 0.303, 0.6266, 0.6239], ["O", 0.7301, 0.2497, 0.7664], ["O", 0.1495, 0.6369, 0.6646], ["O", 0.7891, 0.0336, 0.8766], ["N", 0.9694, 0.8896, 0.786], ["O", 0.4478, 0.6284, 0.8188], ["N", 0.4663, 0.4547, 0.9607], ["Al", 0.4038, 0.6259, 0.7815], ["Al", 0.9949, 0.1631, 0.6441], ["O", 0.0428, 0.3104, 0.9096], ["O", 0.6942, 0.8573, 0.6254], ["O", 0.9973, 0.5444, 0.8683], ["O", 0.6553, 0.5016, 0.6759], ["O", 0.9911, 0.0193, 0.6228], ["Al", 0.3445, 0.4758, 0.8388], ["O", 0.2381, 0.5139, 0.8605], ["O", 0.7429, 0.009, 0.776], ["O", 0.4827, 0.1916, 0.6813], ["Al", 0.2989, 0.2884, 0.9497], ["N", 0.8141, 0.1538, 0.6281], ["O", 0.305, 0.4881, 0.6733], ["N", 0.0609, 0.0219, 0.7268], ["N", 0.137, 0.9725, 0.9075], ["O", 0.6414, 0.4841, 0.905], ["Ga", 0.0464, 0.893, 0.8239], ["O", 0.3564, 0.1503, 0.6248], ["Al", 0.6489, 0.9835, 0.6396], ["N", 0.6774, 0.36, 0.9568], ["O", 0.5751, 0.861, 0.9132], ["Ga", 0.4003, 0.662, 0.6989], ["Al", 0.6777, 0.528, 0.6405], ["Ga", 0.7109, 0.2965, 0.8029], ["Al", 0.7042, 0.8685, 0.8931], ["Al", 0.4248, 0.5921, 0.6446], ["N", 0.3905, 0.5134, 0.9096], ["O", 0.4597, 0.8142, 0.7768], ["N", 0.5095, 0.0356, 0.7348], ["N", 0.5232, 0.529, 0.6268], ["O", 0.2659, 0.1306, 0.9652], ["N", 0.0337, 0.7815, 0.6827], ["N", 0.3198, 0.1499, 0.7701], ["O", 0.3328, 0.9038, 0.6759], ["Ga", 0.7876, 0.4239, 0.748], ["Al", 0.5479, 0.3309, 0.8521], ["O", 0.1776, 0.8031, 0.6256], ["N", 0.0643, 0.2007, 0.7732], ["N", 0.9286, 0.6375, 0.9144], ["Ga", 0.1294, 0.4719, 0.6464], ["N", 0.1923, 0.3719, 0.9593], ["Ga", 0.7032, 0.2109, 0.9418], ["Al", 0.8472, 0.5387, 0.9479], ["Ga", 0.8127, 0.3158, 0.6427], ["N", 0.8964, 0.9739, 0.6715], ["N", 0.855, 0.6945, 0.6304], ["O", 0.2027, 0.6245, 0.91], ["N", 0.9966, 0.5097, 0.9589], ["O", 0.1922, 0.2388, 0.8727], ["Al", 0.9281, 0.3218, 0.702], ["Al", 0.9723, 0.8144, 0.8974], ["Al", 0.0248, 0.7026, 0.6474], ["O", 0.1298, 0.3219, 0.6252], ["O", 0.8145, 0.6677, 0.964], ["Al", 0.7088, 0.1005, 0.7483], ["O", 0.5169, 0.6405, 0.722], ["O", 0.9541, 0.7992, 0.8594], ["O", 0.2349, 0.0199, 0.8277], ["N", 0.1754, 0.8316, 0.9586], ["Al", 0.5891, 0.963, 0.8015], ["O", 0.1199, 0.3576, 0.717], ["Al", 0.9252, 0.0373, 0.7875], ["Al", 0.5392, 0.5483, 0.8883], ["Ga", 0.1132, 0.6771, 0.935], ["O", 0.3824, 0.2582, 0.9201], ["Al", 0.8257, 0.8237, 0.9491], ["N", 0.7775, 0.5044, 0.7819], ["Al", 0.3505, 0.9746, 0.8477], ["Ga", 0.2181, 0.4081, 0.8935], ["N", 0.6126, 0.3705, 0.7294], ["N", 0.6413, 0.0187, 0.6761], ["Al", 0.8646, 0.6931, 0.792], ["N", 0.7715, 0.2908, 0.9057], ["O", 0.4748, 0.4455, 0.8563], ["O", 0.2284, 0.5336, 0.7726], ["O", 0.7908, 0.3384, 0.6821]]}, "structure_after_r2scan": {"lattice_angstrom": [[9.567, 5.524, 0.0], [-9.567, 5.524, 0.0], [0.0, 0.0, 47.805]], "sites_fractional": [["Ga", 0.9934, 0.4951, 0.5867], ["Ga", 0.1662, 0.8304, 0.5876], ["Ga", 0.0015, 0.0039, 0.5847], ["Ga", 0.1616, 0.3301, 0.5866], ["Ga", 0.3269, 0.6581, 0.5846], ["Ga", 0.3336, 0.1649, 0.5879], ["Ga", 0.4986, 0.5005, 0.5883], ["Ga", 0.6667, 0.8309, 0.5855], ["Ga", 0.4914, 0.9908, 0.587], ["Ga", 0.6623, 0.3339, 0.5873], ["Ga", 0.8361, 0.6703, 0.5888], ["Ga", 0.8282, 0.1628, 0.5882], ["N", 0.161, 0.6613, 0.5733], ["N", 0.33, 0.9959, 0.5737], ["N", 0.1693, 0.1684, 0.5734], ["N", 0.3298, 0.4937, 0.5731], ["N", 0.4969, 0.8265, 0.5731], ["N", 0.4978, 0.3331, 0.5739], ["N", 0.6694, 0.6665, 0.5734], ["N", 0.8315, 0.0002, 0.5725], ["N", 0.6588, 0.1633, 0.5747], ["N", 0.8311, 0.5012, 0.574], ["N", 0.002, 0.8345, 0.574], ["N", 0.9941, 0.3302, 0.5734], ["Ga", 0.1654, 0.6659, 0.5325], ["Ga", 0.3329, 0.9996, 0.5329], ["Ga", 0.1679, 0.1675, 0.5326], ["Ga", 0.3333, 0.4986, 0.5325], ["Ga", 0.5001, 0.8328, 0.5323], ["Ga", 0.4998, 0.3335, 0.5332], ["Ga", 0.6674, 0.6664, 0.5329], ["Ga", 0.8329, 0.0006, 0.5323], ["Ga", 0.6657, 0.1665, 0.5333], ["Ga", 0.833, 0.5007, 0.533], ["Ga", 0.0, 0.8328, 0.5329], ["Ga", 0.999, 0.3328, 0.5328], ["N", 0.0, 0.5, 0.5192], ["N", 0.1667, 0.8333, 0.5192], ["N", 0.0, 0.0, 0.5192], ["N", 0.1667, 0.3333, 0.5192], ["N", 0.3333, 0.6667, 0.5192], ["N", 0.3333, 0.1667, 0.5192], ["N", 0.5, 0.5, 0.5192], ["N", 0.6667, 0.8333, 0.5192], ["N", 0.5, 0.0, 0.5192], ["N", 0.6667, 0.3333, 0.5192], ["N", 0.8333, 0.6667, 0.5192], ["N", 0.8333, 0.1667, 0.5192], ["Ga", 0.0, 0.5, 0.4783], ["Ga", 0.1667, 0.8333, 0.4783], ["Ga", 0.0, 0.0, 0.4783], ["Ga", 0.1667, 0.3333, 0.4783], ["Ga", 0.3333, 0.6667, 0.4783], ["Ga", 0.3333, 0.1667, 0.4783], ["Ga", 0.5, 0.5, 0.4783], ["Ga", 0.6667, 0.8333, 0.4783], ["Ga", 0.5, 0.0, 0.4783], ["Ga", 0.6667, 0.3333, 0.4783], ["Ga", 0.8333, 0.6667, 0.4783], ["Ga", 0.8333, 0.1667, 0.4783], ["N", 0.1667, 0.6667, 0.4649], ["N", 0.3333, 1.0, 0.4649], ["N", 0.1667, 0.1667, 0.4649], ["N", 0.3333, 0.5, 0.4649], ["N", 0.5, 0.8333, 0.4649], ["N", 0.5, 0.3333, 0.4649], ["N", 0.6667, 0.6667, 0.4649], ["N", 0.8333, 1.0, 0.4649], ["N", 0.6667, 0.1667, 0.4649], ["N", 0.8333, 0.5, 0.4649], ["N", 0.0, 0.8333, 0.4649], ["N", 1.0, 0.3333, 0.4649], ["Ga", 0.1667, 0.6667, 0.4239], ["Ga", 0.3333, 1.0, 0.4239], ["Ga", 0.1667, 0.1667, 0.4239], ["Ga", 0.3333, 0.5, 0.4239], ["Ga", 0.5, 0.8333, 0.4239], ["Ga", 0.5, 0.3333, 0.4239], ["Ga", 0.6667, 0.6667, 0.4239], ["Ga", 0.8333, 1.0, 0.4239], ["Ga", 0.6667, 0.1667, 0.4239], ["Ga", 0.8333, 0.5, 0.4239], ["Ga", 0.0, 0.8333, 0.4239], ["Ga", 1.0, 0.3333, 0.4239], ["N", 0.0, 0.5, 0.4105], ["N", 0.1667, 0.8333, 0.4105], ["N", 0.0, 0.0, 0.4105], ["N", 0.1667, 0.3333, 0.4105], ["N", 0.3333, 0.6667, 0.4105], ["N", 0.3333, 0.1667, 0.4105], ["N", 0.5, 0.5, 0.4105], ["N", 0.6667, 0.8333, 0.4105], ["N", 0.5, 0.0, 0.4105], ["N", 0.6667, 0.3333, 0.4105], ["N", 0.8333, 0.6667, 0.4105], ["N", 0.8333, 0.1667, 0.4105], ["Ga", 0.0, 0.5, 0.3696], ["Ga", 0.1667, 0.8333, 0.3696], ["Ga", 0.0, 0.0, 0.3696], ["Ga", 0.1667, 0.3333, 0.3696], ["Ga", 0.3333, 0.6667, 0.3696], ["Ga", 0.3333, 0.1667, 0.3696], ["Ga", 0.5, 0.5, 0.3696], ["Ga", 0.6667, 0.8333, 0.3696], ["Ga", 0.5, 0.0, 0.3696], ["Ga", 0.6667, 0.3333, 0.3696], ["Ga", 0.8333, 0.6667, 0.3696], ["Ga", 0.8333, 0.1667, 0.3696], ["N", 0.1667, 0.6667, 0.3562], ["N", 0.3333, 1.0, 0.3562], ["N", 0.1667, 0.1667, 0.3562], ["N", 0.3333, 0.5, 0.3562], ["N", 0.5, 0.8333, 0.3562], ["N", 0.5, 0.3333, 0.3562], ["N", 0.6667, 0.6667, 0.3562], ["N", 0.8333, 1.0, 0.3562], ["N", 0.6667, 0.1667, 0.3562], ["N", 0.8333, 0.5, 0.3562], ["N", 0.0, 0.8333, 0.3562], ["N", 1.0, 0.3333, 0.3562], ["H", 0.3333, 1.0, 0.3349], ["H", 0.1667, 0.1667, 0.3349], ["H", 0.3333, 0.5, 0.3349], ["H", 0.5, 0.8333, 0.3349], ["H", 0.6667, 0.6667, 0.3349], ["H", 0.6667, 0.1667, 0.3349], ["H", 0.8333, 0.5, 0.3349], ["H", 0.0, 0.8333, 0.3349], ["H", 1.0, 0.3333, 0.3349], ["Ga", 0.0034, 0.5045, 0.9989], ["Ga", 0.1694, 0.8279, 0.9971], ["Ga", 0.0027, 0.9997, 0.0003], ["Ga", 0.1715, 0.3419, 0.9997], ["Ga", 0.3418, 0.6725, 0.0008], ["Ga", 0.3269, 0.1601, 0.0023], ["Ga", 0.4989, 0.494, 0.9988], ["Ga", 0.6702, 0.8344, 0.0026], ["Ga", 0.5077, 0.0085, 0.9988], ["Ga", 0.6664, 0.3387, 0.9979], ["Ga", 0.8343, 0.6704, 0.0032], ["Ga", 0.8373, 0.1716, 0.9994], ["N", 0.1721, 0.6666, 0.0131], ["N", 0.3364, 0.9974, 0.0126], ["N", 0.1638, 0.1702, 0.014], ["N", 0.3388, 0.505, 0.0139], ["N", 0.5058, 0.8417, 0.0134], ["N", 0.498, 0.328, 0.0135], ["N", 0.663, 0.6638, 0.0142], ["N", 0.8375, 0.0046, 0.0131], ["N", 0.6715, 0.1742, 0.0125], ["N", 0.8343, 0.5017, 0.0133], ["N", 0.0053, 0.8351, 0.014], ["N", 0.0028, 0.3373, 0.0131], ["Ga", 0.1671, 0.6668, 0.0539], ["Ga", 0.3336, 0.9987, 0.0538], ["Ga", 0.1657, 0.1675, 0.0546], ["Ga", 0.3341, 0.5005, 0.0543], ["Ga", 0.5002, 0.8348, 0.0545], ["Ga", 0.5004, 0.333, 0.0542], ["Ga", 0.6652, 0.6653, 0.0548], ["Ga", 0.8349, 0.0017, 0.0543], ["Ga", 0.6672, 0.1681, 0.0537], ["Ga", 0.8333, 0.4993, 0.0541], ["Ga", 0.0017, 0.834, 0.0544], ["Ga", 0.0007, 0.3342, 0.0539], ["N", 0.0, 0.5, 0.0677], ["N", 0.1667, 0.8333, 0.0677], ["N", 0.0, 0.0, 0.0677], ["N", 0.1667, 0.3333, 0.0677], ["N", 0.3333, 0.6667, 0.0677], ["N", 0.3333, 0.1667, 0.0677], ["N", 0.5, 0.5, 0.0677], ["N", 0.6667, 0.8333, 0.0677], ["N", 0.5, 0.0, 0.0677], ["N", 0.6667, 0.3333, 0.0677], ["N", 0.8333, 0.6667, 0.0677], ["N", 0.8333, 0.1667, 0.0677], ["Ga", 0.0, 0.5, 0.1087], ["Ga", 0.1667, 0.8333, 0.1087], ["Ga", 0.0, 0.0, 0.1087], ["Ga", 0.1667, 0.3333, 0.1087], ["Ga", 0.3333, 0.6667, 0.1087], ["Ga", 0.3333, 0.1667, 0.1087], ["Ga", 0.5, 0.5, 0.1087], ["Ga", 0.6667, 0.8333, 0.1087], ["Ga", 0.5, 0.0, 0.1087], ["Ga", 0.6667, 0.3333, 0.1087], ["Ga", 0.8333, 0.6667, 0.1087], ["Ga", 0.8333, 0.1667, 0.1087], ["N", 0.1667, 0.6667, 0.122], ["N", 0.3333, 1.0, 0.122], ["N", 0.1667, 0.1667, 0.122], ["N", 0.3333, 0.5, 0.122], ["N", 0.5, 0.8333, 0.122], ["N", 0.5, 0.3333, 0.122], ["N", 0.6667, 0.6667, 0.122], ["N", 0.8333, 1.0, 0.122], ["N", 0.6667, 0.1667, 0.122], ["N", 0.8333, 0.5, 0.122], ["N", 0.0, 0.8333, 0.122], ["N", 1.0, 0.3333, 0.122], ["Ga", 0.1667, 0.6667, 0.163], ["Ga", 0.3333, 1.0, 0.163], ["Ga", 0.1667, 0.1667, 0.163], ["Ga", 0.3333, 0.5, 0.163], ["Ga", 0.5, 0.8333, 0.163], ["Ga", 0.5, 0.3333, 0.163], ["Ga", 0.6667, 0.6667, 0.163], ["Ga", 0.8333, 1.0, 0.163], ["Ga", 0.6667, 0.1667, 0.163], ["Ga", 0.8333, 0.5, 0.163], ["Ga", 0.0, 0.8333, 0.163], ["Ga", 1.0, 0.3333, 0.163], ["N", 0.0, 0.5, 0.1764], ["N", 0.1667, 0.8333, 0.1764], ["N", 0.0, 0.0, 0.1764], ["N", 0.1667, 0.3333, 0.1764], ["N", 0.3333, 0.6667, 0.1764], ["N", 0.3333, 0.1667, 0.1764], ["N", 0.5, 0.5, 0.1764], ["N", 0.6667, 0.8333, 0.1764], ["N", 0.5, 0.0, 0.1764], ["N", 0.6667, 0.3333, 0.1764], ["N", 0.8333, 0.6667, 0.1764], ["N", 0.8333, 0.1667, 0.1764], ["Ga", 0.0, 0.5, 0.2173], ["Ga", 0.1667, 0.8333, 0.2173], ["Ga", 0.0, 0.0, 0.2173], ["Ga", 0.1667, 0.3333, 0.2173], ["Ga", 0.3333, 0.6667, 0.2173], ["Ga", 0.3333, 0.1667, 0.2173], ["Ga", 0.5, 0.5, 0.2173], ["Ga", 0.6667, 0.8333, 0.2173], ["Ga", 0.5, 0.0, 0.2173], ["Ga", 0.6667, 0.3333, 0.2173], ["Ga", 0.8333, 0.6667, 0.2173], ["Ga", 0.8333, 0.1667, 0.2173], ["N", 0.1667, 0.6667, 0.2307], ["N", 0.3333, 1.0, 0.2307], ["N", 0.1667, 0.1667, 0.2307], ["N", 0.3333, 0.5, 0.2307], ["N", 0.5, 0.8333, 0.2307], ["N", 0.5, 0.3333, 0.2307], ["N", 0.6667, 0.6667, 0.2307], ["N", 0.8333, 1.0, 0.2307], ["N", 0.6667, 0.1667, 0.2307], ["N", 0.8333, 0.5, 0.2307], ["N", 0.0, 0.8333, 0.2307], ["N", 1.0, 0.3333, 0.2307], ["H", 0.3333, 1.0, 0.252], ["H", 0.1667, 0.1667, 0.252], ["H", 0.3333, 0.5, 0.252], ["H", 0.5, 0.8333, 0.252], ["H", 0.6667, 0.6667, 0.252], ["H", 0.6667, 0.1667, 0.252], ["H", 0.8333, 0.5, 0.252], ["H", 0.0, 0.8333, 0.252], ["H", 1.0, 0.3333, 0.252], ["O", 0.6547, 0.8914, 0.8273], ["O", 0.4163, 0.1421, 0.8656], ["N", 0.2684, 0.6877, 0.7216], ["Al", 0.375, 0.11, 0.8035], ["Al", 0.2221, 0.3263, 0.6927], ["O", 0.7297, 0.4438, 0.8573], ["Ga", 0.1377, 0.5105, 0.7399], ["N", 0.5329, 0.287, 0.8134], ["O", 0.0049, 0.2968, 0.6702], ["Ga", 0.7764, 0.008, 0.692], ["O", 0.9716, 0.4795, 0.6275], ["O", 0.6839, 0.3697, 0.6266], ["O", 0.3376, 0.3141, 0.7152], ["N", 0.8397, 0.1371, 0.7218], ["O", 0.7111, 0.1387, 0.8191], ["O", 0.9866, 0.6877, 0.8142], ["O", 0.4406, 0.9933, 0.8141], ["Al", 0.3532, 0.8395, 0.7492], ["Al", 0.1782, 0.63, 0.8741], ["Ga", 0.018, 0.356, 0.9461], ["Al", 0.0818, 0.2118, 0.8416], ["Ga", 0.1692, 0.7473, 0.6969], ["O", 0.2037, 0.8513, 0.7539], ["O", 0.9465, 0.2454, 0.8518], ["O", 0.9434, 0.4429, 0.7299], ["O", 0.2632, 0.7992, 0.8603], ["Al", 0.8465, 0.8595, 0.6388], ["O", 0.6977, 0.6484, 0.8116], ["Ga", 0.9068, 0.6053, 0.8468], ["Al", 0.1474, 0.9682, 0.9457], ["Al", 0.6135, 0.7177, 0.8325], ["Al", 0.5464, 0.3851, 0.9353], ["O", 0.8494, 0.1992, 0.9602], ["Ga", 0.1286, 0.966, 0.7578], ["N", 0.4365, 0.4647, 0.7719], ["Ga", 0.2653, 0.1292, 0.8908], ["Ga", 0.873, 0.2221, 0.8879], ["Ga", 0.2507, 0.2873, 0.7785], ["Ga", 0.4876, 0.4594, 0.7317], ["Ga", 0.459, 0.1734, 0.7429], ["Ga", 0.0137, 0.1525, 0.7355], ["O", 0.985, 0.956, 0.9613], ["Ga", 0.49, 0.0192, 0.6924], ["Al", 0.629, 0.3445, 0.6904], ["Ga", 0.5815, 0.46, 0.7926], ["Al", 0.7991, 0.0699, 0.8401], ["O", 0.9452, 0.0514, 0.8255], ["Al", 0.3317, 0.1691, 0.6591], ["O", 0.4743, 0.9312, 0.6248], ["O", 0.3955, 0.6955, 0.9618], ["O", 0.6246, 0.7071, 0.8697], ["O", 0.5578, 0.0192, 0.9596], ["Al", 0.3618, 0.537, 0.9452], ["O", 0.8203, 0.8282, 0.9119], ["O", 0.2282, 0.3141, 0.8192], ["Al", 0.5422, 0.8567, 0.9478], ["Al", 0.8141, 0.4624, 0.8925], ["O", 0.4492, 0.7386, 0.6645], ["O", 0.1853, 0.188, 0.6682], ["O", 0.6836, 0.8388, 0.9633], ["Al", 0.3208, 0.7893, 0.6451], ["Ga", 0.995, 0.906, 0.6947], ["O", 0.2991, 0.6237, 0.6237], ["O", 0.7128, 0.235, 0.7659], ["O", 0.1453, 0.6295, 0.6644], ["O", 0.7792, 0.0248, 0.8765], ["N", 0.9613, 0.8783, 0.7861], ["O", 0.4392, 0.6166, 0.8187], ["N", 0.4619, 0.4503, 0.9603], ["Al", 0.3929, 0.6134, 0.7817], ["Al", 0.0166, 0.1586, 0.6466], ["O", 0.035, 0.3027, 0.9096], ["O", 0.6912, 0.8553, 0.6252], ["O", 0.9893, 0.5342, 0.8686], ["O", 0.648, 0.4918, 0.6758], ["O", 0.9907, 0.0137, 0.6232], ["Al", 0.3355, 0.465, 0.8388], ["O", 0.2294, 0.5045, 0.8603], ["O", 0.7347, 0.9982, 0.7759], ["O", 0.4699, 0.1825, 0.6809], ["Al", 0.294, 0.2847, 0.9491], ["N", 0.8054, 0.1502, 0.6278], ["O", 0.2952, 0.4831, 0.6728], ["N", 0.052, 0.0089, 0.7266], ["N", 0.1298, 0.9661, 0.9074], ["O", 0.6359, 0.4772, 0.9048], ["Ga", 0.0375, 0.88, 0.8236], ["O", 0.3438, 0.1479, 0.6251], ["Al", 0.6442, 0.9813, 0.6391], ["N", 0.6738, 0.3567, 0.9568], ["O", 0.568, 0.8497, 0.9134], ["Ga", 0.393, 0.6531, 0.699], ["Al", 0.6712, 0.5225, 0.6406], ["Ga", 0.702, 0.2866, 0.8026], ["Al", 0.697, 0.8595, 0.8928], ["Al", 0.4186, 0.5879, 0.6445], ["N", 0.3825, 0.5029, 0.9092], ["O", 0.4507, 0.8025, 0.7768], ["N", 0.5012, 0.0213, 0.7344], ["N", 0.5167, 0.5234, 0.6269], ["O", 0.2609, 0.1275, 0.965], ["N", 0.0197, 0.7621, 0.6832], ["N", 0.3135, 0.1388, 0.7699], ["O", 0.3227, 0.8928, 0.6763], ["Ga", 0.7758, 0.4124, 0.7476], ["Al", 0.5398, 0.3216, 0.8518], ["O", 0.1703, 0.796, 0.6257], ["N", 0.0568, 0.1866, 0.7729], ["N", 0.9228, 0.6313, 0.9144], ["Ga", 0.1222, 0.4642, 0.6464], ["N", 0.1882, 0.3691, 0.9591], ["Ga", 0.699, 0.207, 0.9419], ["Al", 0.843, 0.5356, 0.9481], ["Ga", 0.8036, 0.3086, 0.6423], ["N", 0.8908, 0.9637, 0.6719], ["N", 0.8491, 0.689, 0.6303], ["O", 0.1961, 0.617, 0.9102], ["N", 0.9921, 0.5068, 0.9589], ["O", 0.1832, 0.2286, 0.8725], ["Al", 0.9198, 0.312, 0.7021], ["Al", 0.9655, 0.8072, 0.8972], ["Al", 0.0165, 0.6908, 0.6472], ["O", 0.1276, 0.3188, 0.625], ["O", 0.8113, 0.6653, 0.964], ["Al", 0.6993, 0.0874, 0.748], ["O", 0.5121, 0.6293, 0.7209], ["O", 0.9469, 0.7894, 0.8593], ["O", 0.2257, 0.0078, 0.8274], ["N", 0.1725, 0.8288, 0.9583], ["Al", 0.5808, 0.9531, 0.8015], ["O", 0.1088, 0.3488, 0.7179], ["Al", 0.9159, 0.0246, 0.7876], ["Al", 0.532, 0.5392, 0.888], ["Ga", 0.108, 0.6738, 0.9346], ["O", 0.3784, 0.2509, 0.9198], ["Al", 0.8214, 0.8203, 0.949], ["N", 0.7668, 0.4932, 0.7814], ["Al", 0.3419, 0.9641, 0.8475], ["Ga", 0.21, 0.3977, 0.8933], ["N", 0.5999, 0.3566, 0.7291], ["N", 0.634, 0.013, 0.6757], ["Al", 0.8547, 0.681, 0.7919], ["N", 0.7645, 0.2835, 0.9056], ["O", 0.4659, 0.4352, 0.8563], ["O", 0.2173, 0.5228, 0.7731], ["O", 0.7835, 0.3293, 0.682]]}, "definitions": "The barrier for holes is the channel's valence edge less the insulator's, and that for electrons is the insulator's conduction edge less the channel's. By our own rule, the glass's valence edge passes over one filled level for every 20 anions, which in oxides usually puts it 0.2 to 0.7 eV under the highest, and with nitrogen can put it further. Its conduction edge passes over up to as many empty levels that are spread over fewer than ten atoms.", "run_times": ["r²SCAN and HSE06 on the channel's crystal (4 atoms): 11 s on 16 vCPUs (Intel Xeon).", "melt, quench and vibrations of the glass with PET-MAD, 6 runs (127 atoms): 2,342 to 5,694 s each on 4 vCPUs (AMD EPYC).", "r²SCAN relaxation of the glass in the DFT code, 6 runs (127 atoms): 128 to 380 s each on 16 vCPUs (AMD EPYC, Intel Xeon).", "levels of the glass in the DFT code, once with HSE06 and twice with dielectric-dependent PBE0, 6 runs (127 atoms): 164 to 456 s each on 16 vCPUs (AMD EPYC, Intel Xeon).", "melt and quench of the insulator on the channel with PET-MAD, 10 runs (314 atoms): 1,234 to 1,702 s each on 16 vCPUs (AMD EPYC).", "r²SCAN relaxation of the stack in the DFT code, 10 runs (404 atoms): 405 to 1,304 s each on 16 vCPUs (Intel Xeon)."]}